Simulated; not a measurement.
{"formula": "Bi2Fe4O9", "space_group": "Pbam", "property": "relaxed structure and ground state", "method": {"name": "PBE0", "program": "dft", "in_general": "The crystal is relaxed with density functional theory in a plane-wave PAW code, using PBE0, a hybrid functional with a quarter of exact exchange, with spin. DFT starts from a learned potential's guess (PET-MAD or PET-OMat) where that lies near the starting structure, and from the starting structure too where the guess goes far. A few collinear magnetic orders are tried wherever a moment survives, and the relaxation keeps the starting symmetry unless such an order lowers it. All this is at 0 K, for perfectly ordered crystals, without zero-point energy, spin–orbit coupling, a Hubbard U or long-range dispersion forces. Here r²SCAN relaxes each crystal first and searches its magnetic orders. PBE0 then relaxes it again on a coarser k-mesh, and its energy is corrected to the usual mesh by the change that r²SCAN shows between the two. In HSE06, where we tested it, that leaves an error of about 2 meV per atom in an insulator, and up to 20 in a metal. Where both functionals give a crystal no moments and a gap of over 0.15 eV, and r²SCAN shows that the coarser mesh displaces its structure, that is corrected in the same way.", "caveats": ["Spin–orbit coupling, which is left out, may narrow this gap. In our tests on 266 insulators with bismuth, pooled over methods from PBE and r²SCAN to hybrids and G₀W₀, it took 0.45 eV off the gap in the median, and up to 1.7."]}, "values": {"volume_Å3_per_atom": 13.66, "density_g_per_cm3": 6.36, "formation_energy_eV_per_atom": -1.572, "band_gap_eV": 4.36, "least_direct_gap_eV": 4.36, "magnetic_order": "antiferromagnetic", "net_spin_moment_μB_per_formula_unit": 0.0, "largest_atomic_spin_moment_μB": 3.99}, "structure": {"cell": {"a": 8.051, "b": 8.453, "c": 6.022}, "sites": [["Bi", "4g", 0.1838, 0.322, 0], ["Fe", "4e", 0, 0, 0.26], ["Fe", "4h", 0.1474, 0.6619, 0.5], ["O", "2d", 0, 0.5, 0.5], ["O", "4g", 0.1494, 0.0682, 0], ["O", "4h", 0.1356, 0.0902, 0.5], ["O", "8i", 0.129, 0.7925, 0.2426]], "relaxed_in": "PBE0", "starting_structure": "a measured one from the Crystallography Open Database", "before_relaxation": {"space_group": "Pbam", "cell": {"a": 7.905, "b": 8.428, "c": 6.005}, "sites": [["Bi", "4g", 0.1761, 0.3285, 0], ["Fe", "4e", 0, 0, 0.257], ["Fe", "4h", 0.149, 0.666, 0.5], ["O", "2d", 0, 0.5, 0.5], ["O", "4g", 0.143, 0.085, 0], ["O", "4h", 0.137, 0.082, 0.5], ["O", "8i", 0.127, 0.802, 0.243]]}}, "measured": ["Measured at an unlisted temperature: a = 7.905 Å, b = 8.428 Å and c = 6.005 Å (Niizeki and Wachi, Zeitschrift für Kristallographie 127, 173, 1968; COD 9008148). The relaxed volume is 2.4% larger. In the measured cell, the relaxed fractional coordinates put every atom within 0.15 Å of its measured place."], "notes_on_the_results": {"notes": ["Relaxed Bi₂Fe₄O₉: space group Pbam, 30 atoms in the primitive cell, 13.66 Å³ per atom, 6.36 g/cm³", "Neighbours: Bi has 4 O (2 at 2.11, 1 at 2.16 and 1 at 2.48 Å) [BiO₄, all to one side, with angles of 73, 87, 89 and 155°]. Fe1 has 6 O (2 at 1.97, 2 at 2.04 and 2 at 2.06 Å) [FeO₆ octahedron, angles 81 to 97°]. Fe2 has 4 O (1 at 1.81, 1 at 1.85 and 2 at 1.91 Å) [FeO₄ tetrahedron, angles 105 to 113°]. O1 has 2 Fe at 1.81 Å (180° apart). O2 has 2 Fe at 2.06 Å and 2 Bi at 2.16 and 2.48 Å. O3 has 3 Fe (1 at 1.85 and 2 at 1.97 Å). O4 has 2 Fe at 1.91 and 2.04 Å and 1 Bi at 2.11 Å. The shortest Fe–Fe distance is 2.89 Å and Bi–Fe 3.35 Å.", "DFT ends in this structure both from the starting structure and from a learned potential's guess. Those two relaxations were in r²SCAN, from whose result PBE0 went on.", "Formation energy: −1.572 eV per atom, from rhombohedral Bi (space group R-3m), ferromagnetic bcc Fe (space group Im-3m) and O₂ molecules.", "Magnetism: antiferromagnetic, with no net moment. Spins are parallel out to 2.89 Å, and opposed in all of the Fe1–Fe1 pairs at 3.13 Å and in half of the Fe1–Fe2 pairs at 3.42 Å. The pairs that O bridges at over 140° are Fe–O–Fe at 3.62 Å (180°), all opposed. The moments within atomic spheres, whose radii are about 0.4 of each atom's shortest bond and so grow with it, are Fe1 ±3.99; Fe2 ±3.72; O3 ±0.06; O4 ±0.18 and ±0.03 μB. r²SCAN searched the magnetic orders from 46 collinear starts, and its best with opposed spins was then relaxed in PBE0, as were parallel spins. In PBE0 it lies 185 meV per Fe below them. In r²SCAN itself, the best order with opposed spins lies 284 meV per Fe below parallel spins.", "This order shifts atoms by up to 0.01 Å, which is averaged out in the structure above. Before that averaging, Fe1 has 6 O at 1.96 to 2.06 Å.", "r²SCAN had relaxed the crystal to 13.55 Å³ per atom.", "Band gap (PBE0): 4.36 eV, direct. That is in the zone of the magnetic cell, which is twice as large as the crystal's primitive cell and folds its bands. Spin–orbit coupling, which is left out, may narrow this gap. In our tests on 266 insulators with bismuth, pooled over methods from PBE and r²SCAN to hybrids and G₀W₀, it took 0.45 eV off the gap in the median, and up to 1.7. On this structure r²SCAN's gap is 1.63 eV, and its least direct gap is 1.64 eV."]}, "run_times": {"this_calculation": ["The learned potential PET-OMat, first guess at the structure, which DFT may not use (30 atoms): 10 s on 4 vCPUs (AMD EPYC).", "r²SCAN single point, 22 runs: from 9 s (30 atoms, 36 k-points, light settings) to 2.6 min (30 atoms, 36 k-points, spin-polarised, light settings) on 4 vCPUs, summing to 17 min.", "r²SCAN single point, 30 runs (spin-polarised): from 8 s (30 atoms, 36 k-points, light settings) to 2.0 min (60 atoms, 54 k-points) on 16 vCPUs, summing to 13 min.", "r²SCAN single point, 6 runs (60 atoms, spin-polarised, light settings): from 3 s to 4 s (both of those: 18 k-points) on one H100 GPU, summing to 21 s.", "r²SCAN relaxation, 2 runs (54 k-points, spin-polarised): 36 s (30 atoms, 6 steps) and 2.1 min (60 atoms, 2 steps) on 16 vCPUs (Intel Xeon).", "r²SCAN relaxation, 3 runs (spin-polarised, 6 steps): from 33 s (30 atoms, 24 k-points) to 2.4 min (60 atoms, 16 k-points) on 4 vCPUs, summing to 5.3 min.", "r²SCAN relaxation (60 atoms, 24 k-points, spin-polarised, 8 steps): 9 s on one H100 GPU.", "PBE0 single point (60 atoms, 4 k-points, spin-polarised): 91 s on 32 vCPUs (Intel Xeon).", "PBE0 single point (30 atoms, 8 k-points, spin-polarised): 51 s on 16 vCPUs (AMD EPYC).", "PBEsol+U single point (60 atoms, 4 k-points, spin-polarised): 7 s on 16 vCPUs (AMD EPYC).", "PBEsol+U single point (30 atoms, 8 k-points, spin-polarised): 17 s on 4 vCPUs (Intel Xeon 6975P-C).", "PBE0 single point (60 atoms, 4 k-points, spin-polarised): 11 min on 32 vCPUs (Intel Xeon).", "PBE0 single point (30 atoms, 8 k-points, spin-polarised): 2.2 min on 16 vCPUs (AMD EPYC).", "PBE0 relaxation (60 atoms, 4 k-points, spin-polarised, 6 steps): 3.7 min on 32 vCPUs (Intel Xeon).", "PBE0 relaxation (30 atoms, 8 k-points, spin-polarised, 5 steps): 4.3 min on 16 vCPUs (Intel Xeon).", "r²SCAN single point with band energies, 2 runs (60 atoms, 54 k-points, spin-polarised): 1.7 min (bands at 26 k-points) and 2.5 min (bands at 40 k-points) on 16 vCPUs (AMD EPYC).", "PBE0 single point with band energies (60 atoms, 6 k-points, bands at 1 k-point, spin-polarised): 3.4 min on 32 vCPUs (AMD EPYC).", "Together these used 19 vCPU-hours and 30 s of an H100."]}}